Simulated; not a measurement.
{"formula": "La5Ge3N9", "space_group": "Aea2", "property": "refractive index and optical absorption", "method": {"name": "r²SCAN by independent particles, moved to HSE06's gap, without excitons, local fields, phonons or spin–orbit coupling", "program": "dft", "known_error": "In our tests on 54 crystals with direct gaps over 1.2 eV, it missed the refractive index measured below the gap by 3% on average, while Abbe numbers were about a quarter too high, and absorption near the edge was often only half the measured."}, "notes": ["r²SCAN misplaces the f levels of La, so the transitions from or to them are unreliable.", "The onsets share the error of HSE06's gap. In our tests on 150 semiconductors to which it gave 1 to 4 eV, HSE06 missed the measured gap by 0.3 eV on average, and was up to about 1 eV too narrow in ionic ones.", "Coordinates of k are in the reciprocal axes of the conventional cell.", "The remaining notes are on the crystal's structure and ground state.", "The gap in r²SCAN is typically 20 to 30% too narrow, by our tests."], "structure": {"cell": {"a": 16.454, "b": 11.774, "c": 10.812}, "sites": [["La", "4a", 0, 0, 0], ["La", "4a", 0, 0, 0.4128], ["La", "8b", 0.1111, 0.0003, 0.7046], ["La", "8b", 0.1258, 0.2384, 0.9346], ["La", "8b", 0.1298, 0.2431, 0.5056], ["La", "8b", 0.1613, 0.0138, 0.2094], ["Ge", "8b", 0.0156, 0.2597, 0.2093], ["Ge", "8b", 0.2268, 0.2711, 0.2153], ["Ge", "8b", 0.2483, 0.4651, 0.9622], ["N", "8b", 0.001, 0.1394, 0.5749], ["N", "8b", 0.0034, 0.3515, 0.349], ["N", "8b", 0.0511, 0.368, 0.7036], ["N", "8b", 0.1235, 0.2137, 0.1892], ["N", "8b", 0.1495, 0.0371, 0.4376], ["N", "8b", 0.15, 0.0318, 0.9639], ["N", "8b", 0.1998, 0.157, 0.693], ["N", "8b", 0.2344, 0.3965, 0.1146], ["N", "8b", 0.2451, 0.331, 0.3689]], "relaxed_in": "r²SCAN", "starting_structure": "a guess, made by putting other elements into another crystal's structure, and relaxing or resizing it with learned potentials"}, "values": {"refractive_index_at_long_wavelengths": 2.53, "electronic_permittivity": 6.39, "refractive_index_at_589_nm": 2.65, "refractive_index_at_589_nm_by_polarisation": {"along a": 2.67, "along b": 2.69, "along c": 2.6}, "birefringence_at_long_wavelengths": 0.075, "birefringence_at_589_nm": 0.092, "abbe_number": 16, "onset_of_direct_absorption_at_1_per_μm_eV": 3.41, "onset_above_band_gap_eV": 0.28, "onset_of_direct_absorption_at_10_per_μm_eV": 3.82, "direct_absorption_at_589_nm_per_μm": 0, "efficiency_of_an_ideal_solar_cell_0.5_μm_thick_by_direct_absorption_percent": 1.7}, "ground_state": {"method": "r²SCAN", "program": "dft", "energy_above_hull_meV_per_atom": 0, "magnetic_order": "none"}, "notes_on_the_results": {"notes": ["Every transition is moved up by 0.70 eV, which makes the least direct gap 3.25 eV, as in HSE06. The band gap in HSE06 is 3.13 eV, and without phonons nothing is absorbed between the two.", "The transition across r²SCAN's least direct gap, at a point near k = (0, 0, 0.65), is weak: its Kane energy 2|p|²/m is 0.01 eV, as a mean over polarisations (0.04 along a, 0.00 along b and 0.00 along c). The first transition at that point whose mean Kane energy is 1 eV or more lies 1.32 eV higher.", "Some polarisation reaches 1 per μm at 3.34 eV, and at 3.47 eV all of them do, a spread of 0.13 eV. By axis, it is first reached at 3.34 eV along a, 3.40 eV along b and 3.47 eV along c.", "Up to 10 eV, the mean ε₂, smoothed by 0.1 eV, has a peak of 8.8 at 5.3 eV.", "Sunlight (AM1.5G) offers 1.3 mA/cm² above the band gap of 3.13 eV, of which a film 500 nm thick on a mirror, with no reflection at its front, absorbs 0.7 by direct transitions. With only the radiative loss of a perfect absorber with that gap, a film's efficiency would be 1.7%."]}, "run_times": {"this_property": ["HSE06 single point with band energies (68 atoms, 9 k-points, bands at 5 k-points): 78 s on 32 vCPUs (AMD EPYC).", "r²SCAN single point with independent-particle optics (68 atoms, 16 k-points, 740 bands, k·p interpolation between the k-points): 3.4 min on 16 vCPUs (AMD EPYC).", "r²SCAN single point with independent-particle optics (68 atoms, 16 k-points, 1 k-point for the optics, 349 empty bands): 82 s on 16 vCPUs (AMD EPYC).", "Together these used 2.0 vCPU-hours."]}}